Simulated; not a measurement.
{"formula": "Li3PS4", "space_group": "Pmn2_1", "property": "band gap under pressure", "method": {"name": "r²SCAN, from cells of slightly less and more volume with the shape and atoms relaxed, at 0 K", "program": "dft", "known_error": "In our tests of r²SCAN on nine mostly stiff crystals without moments, the gap's dE/d ln V was on average 1.0 eV from the measured one and its dE/dP 7 meV per GPa, though a soft crystal's error per GPa can be many times that."}, "notes": ["The remaining notes are on the crystal's structure and ground state.", "The gap in r²SCAN is typically 20 to 30% too narrow, by our tests."], "caution": "Some of these results are doubtful; see the notes after them.", "structure": {"cell": {"a": 7.732, "b": 6.578, "c": 6.188}, "sites": [["Li", "2a", 0, 0.1467, 0], ["Li", "4b", 0.2435, 0.3162, 0.4904], ["P", "2a", 0, 0.8181, 0.4898], ["S", "2a", 0, 0.1117, 0.6001], ["S", "2a", 0, 0.8096, 0.1583], ["S", "4b", 0.2177, 0.6727, 0.5993]], "relaxed_in": "r²SCAN", "starting_structure": "a calculated one from the Materials Cloud three-dimensional crystals database, as copied in the data set Massive Atomic Diversity"}, "values": {"gap_slope_with_pressure_meV_per_GPa": -11.9, "gap_slope_with_log_volume_eV": 0.4, "least_direct_gap_slope_with_log_volume_eV": 0.5, "hydrostatic_bulk_modulus_GPa": 33.7}, "ground_state": {"method": "r²SCAN", "program": "dft", "energy_above_hull_meV_per_atom": 0, "band_gap_eV": 3.17, "magnetic_order": "none"}, "notes_on_the_results": {"notes": ["With 2% less and more volume (steps of 0.02 in ln V), and the shape and atoms relaxed, the pressure changes by +0.70 and −0.64 GPa, which is a bulk modulus of 33.7 GPa. Each 1% of volume changes a by 0.39%, b by 0.32% and c by 0.30%.", "The r²SCAN gap changes by −8 meV when squeezed and by +8 meV when stretched, so dE/d ln V is 0.40 eV and dE/dP is −11.9 meV per GPa.", "The least direct gap changes by −10 meV when squeezed and by +10 meV when stretched, so its dE/d ln V is 0.50 eV and its dE/dP is −14.8 meV per GPa.", "A slope of under 1 eV in the volume is within the method's error, so even its sign is unsure."]}, "run_times": {"this_property": ["r²SCAN relaxation in a fixed cell, 6 runs (16 atoms, 120 k-points): from 8 s (1 step) to 21 s (5 steps) on 16 vCPUs (AMD EPYC), summing to 85 s.", "r²SCAN single point with band energies, 3 runs (16 atoms, 36 k-points, bands at 50 k-points): 7 to 10 s each on 16 vCPUs (AMD EPYC), summing to 25 s.", "Together these used 29 vCPU-minutes."]}}